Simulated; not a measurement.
{"formula": "La3Ni3Ge2", "space_group": "Cmcm", "property": "relaxed structure and formation energy", "method": {"name": "r²SCAN", "program": "dft", "known_error": "On alloys and other crystals with few anions or none in our tests, it missed measured formation enthalpies by 0.05 eV per atom and volumes by 1.5% on average. Its competing phases and elements may have used any of our builds. Put on one zero, their energies agreed within 0.13 meV per atom in nine of ten, but about one magnetic run in fifty ended in another state."}, "notes": ["The hull is built from a list of measured and predicted phases of these elements, in the same method. Most of those were relaxed by a learned potential and then loosely by DFT, which in a few left the potential's cell as it was.", "In our tests the cohesive energies of 22 transition metals missed by 0.4 eV per atom on average, and a compound carries its elements' errors in proportion.", "The states at the Fermi level are averaged over about 0.1 eV.", "A label such as La1 counts that element's sites, in the structure's order.", "The formation energy is relative to double hcp La, ferromagnetic fcc Ni and diamond Ge.", "Our list of phases has no other structure of this formula, so none was compared."], "structure": {"cell": {"a": 4.235, "b": 10.332, "c": 16.224}, "sites": [["La", "4c", 0, 0.0391, 0.25], ["La", "8f", 0, 0.355, 0.078], ["Ni", "4c", 0, 0.7518, 0.25], ["Ni", "8f", 0, 0.0696, 0.0603], ["Ge", "8f", 0, 0.356, 0.6212]], "relaxed_in": "r²SCAN", "before_relaxation": {"source": "a calculated one from the Alexandria database", "space_group": "Cmcm", "cell": {"a": 4.251, "b": 10.402, "c": 16.171}, "sites": [["La", "4c", 0, 0.0447, 0.25], ["La", "8f", 0, 0.3578, 0.0791], ["Ni", "4c", 0, 0.7605, 0.25], ["Ni", "8f", 0, 0.0719, 0.0602], ["Ge", "8f", 0, 0.3524, 0.6209]]}}, "values": {"formation_energy_eV_per_atom": -0.57, "energy_above_hull_meV_per_atom": 89, "cohesive_energy_eV_per_atom": 4.76, "band_gap_eV": 0.0, "states_at_fermi_level_per_eV_per_atom": 0.63, "unenhanced_sommerfeld_coefficient_mJ_per_K2_per_mol_of_atoms": 1.48, "density_g_per_cm3": 6.91, "volume_Å3_per_atom": 22.19, "magnetic_order": "none", "dimensions_of_bonding": 3, "is_polar": false, "nearest_neighbours_Å": {"Ni–Ge": 2.37, "Ni–Ni": 2.43, "La–Ni": 2.96}, "neighbours": {"La1": "5 Ni (1 at 2.97, 2 at 3.05 and 2 at 3.09 Å), 4 Ge at 3.17 Å and 4 La at 3.99 Å", "La2": "7 Ni (5 at 2.96 to 3.18 and 2 at 3.66 Å), 4 Ge (1 at 3.07, 2 at 3.12 and 1 at 3.23 Å) and 5 La (1 at 3.92, 2 at 3.95 and 2 at 3.99 Å)", "Ni1": "2 Ge at 2.37 Å (124° apart) and 7 La (1 at 2.97, 2 at 3.05 and 4 at 3.66 Å)", "Ni2": "1 Ni at 2.43 Å, 2 Ge at 2.46 Å and 6 La at 2.96 to 3.18 Å", "Ge": "3 Ni (1 at 2.37 and 2 at 2.46 Å) and 6 La at 3.07 to 3.23 Å"}, "lowest_mixture_of_other_formulas": [{"formula": "La2Ni7", "space_group": "P6_3/mmc", "share_of_atoms": 0.346, "formation_energy_eV_per_atom": -0.257, "structure_is_from": "the Materials Project"}, {"formula": "La4Ge3", "space_group": "I-43d", "share_of_atoms": 0.337, "formation_energy_eV_per_atom": -0.974, "structure_is_by_analogy": true}, {"formula": "LaNiGe", "space_group": "I4_1md", "share_of_atoms": 0.317, "formation_energy_eV_per_atom": -0.765, "structure_is_by_analogy": true}], "energy_above_that_mixture_meV_per_atom": 89}, "notes_on_the_results": {"notes": ["DFT reaches this structure both by itself and after a learned potential has taken the relaxation's first steps. No distortion of lower symmetry was looked for, except any that an order of spins or orbitals brings, so the crystal may be unstable against one.", "No lower state came from starting with parallel or opposed spins."]}, "run_times": {"relaxation_and_ground_state": ["The learned potential PET-OMat, first guess at the structure, which DFT may not use (16 atoms): 10 s on 4 vCPUs (Intel Xeon).", "r²SCAN single point, 3 runs (16 atoms): from 23 s (120 k-points, light settings) to 45 s (40 k-points, spin-polarised) on 4 vCPUs (Intel Xeon), summing to 1.8 min.", "r²SCAN single point, 9 runs: from 13 s (16 atoms, 120 k-points, spin-polarised, light settings) to 40 s (16 atoms, 288 k-points) on 16 vCPUs, summing to 3.9 min.", "r²SCAN relaxation, 2 runs (16 atoms): 7 s (40 k-points, 4 steps) and 23 s (120 k-points, 8 steps) on 16 vCPUs (Intel Xeon).", "r²SCAN single point with band energies (16 atoms, 160 k-points, bands at 150 k-points): 41 s on 16 vCPUs (Intel Xeon).", "Together these used 89 vCPU-minutes."]}}